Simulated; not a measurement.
{"formula": "PrLuSe3", "space_group": "Cmcm", "property": "a U for most anions' p and metals' d shells, and the gap", "method": {"name": "ACBN0, starting from the crystal as relaxed in r²SCAN+rVV10", "program": "Octopus 16.4; Quantum ESPRESSO 7.5", "run_in": "PBEsol+U by ACBN0", "as_run": ["Octopus calculated a U, less its J, for each shell below, from its own orbitals and occupations by ACBN0, self-consistently in PBEsol, without spin or spin–orbit coupling and with no atom moved."], "by_quantity": ["band gap: PBEsol with ACBN0's U's"], "in_general": "ACBN0 gives most anions' p shells and most metals' filled or filling d shells a U, from their Hartree–Fock energy, self-consistently in PBEsol without spin–orbit coupling. Its orbitals aren't orthogonalised, which can change gaps by 1 eV. A magnet starts from its ground state's order, and its orbitals' states aren't searched. On 67 crystals, four magnetic, our tests missed measured gaps by 0.5 eV on average, and by up to 2.4. Octopus calculates the U's and the bands, and Quantum ESPRESSO checks the gap with the same U's. Our own scripts read the gaps from them.", "caveats": ["Our PAW files hold the 4f electrons of Pr in the core, as those of a trivalent ion, so its 4f moments and levels are left out unless a method treats that shell by name."]}, "notes": ["Octopus calculated a U, less its J, for each shell below, from its own orbitals and occupations by ACBN0, self-consistently in PBEsol, without spin or spin–orbit coupling and with no atom moved.", "The band edges were sought on the k-mesh, and at the ground state's own edges and nearest valleys."], "values": {"band_gap_by_ACBN0_in_eV": 1.25, "mean_U_of_the_most_electronegative_anion's_p_shell_by_ACBN0_in_eV": 4.6}, "structure": {"cell": {"a": 4.02, "b": 13.026, "c": 9.926}, "sites": [["Pr", "4c", 0, 0.2522, 0.25], ["Lu", "4a", 0, 0, 0], ["Se", "4c", 0, 0.9163, 0.25], ["Se", "8f", 0, 0.3573, 0.5613]], "relaxed_in": "r²SCAN+rVV10", "starting_structure": "a measured one from the Crystallography Open Database"}, "notes_on_the_results": {"notes": ["Hubbard U: Se1 4p 4.53 and Se2 4p 4.70 eV. No other shell gets one. A state counts towards a U by its share on that shell, so the U is smaller, often by half, where the shell's band mixes with another.", "Band gap: those U's give 1.25 eV (Quantum ESPRESSO, which checks it, gives 1.30 eV). It is indirect, and the least direct one is 1.74 eV. In plain PBEsol, on the same structure, the gap is 0.34 eV.", "The 4f electrons of Pr and Lu are held in the core, so their levels are left out of the gap.", "The pseudopotentials of Pr and Lu were made with PBE."]}, "run_times": {"this_calculation": ["Octopus, PBEsol ACBN0 self-consistent DFT+U ground state with a second run without U (10 atoms, 16 k-points, 24×40×58 real-space grid): 8.7 min on 16 vCPUs (AMD EPYC)."]}}